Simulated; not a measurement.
{"step": "SiF3I* → SiF3* + I*", "face": "Mo₅Si₃(110)", "about": "Part of a network of reactions for the thermal atomic layer deposition of Mo5Si3 on itself. The slab was cut from the crystal at rev-vdW-DF2's lattice (a = 9.661, c = 4.905 Å), and is 6.8 Å thick, with its lowest 39% of atoms held and Si outermost. In rev-vdW-DF2 it had the lowest surface energy of 18 endings of 3 low-index faces that aren't polar, each in its smallest cell, at chemical potentials midway between those of the film's equilibria with its two neighbouring solids. In rev-vdW-DF2's tests of this slab with Cl, CO and an adatom, a finer k-mesh than the energies' moved an energy of adsorption by up to 0.01 eV (0.7%), a wider cell (where the site was the same) by 0.010 eV (0.5%), and more held layers by 0.11 eV (5.8%), where the percentages are of those energies' mean size.", "method": "Plane-wave PAW DFT in our DFT code. rev-vdW-DF2 made the structures and vibrations, from starts that learned potentials proposed, and r²SCAN+rVV10, optB88-vdW and RPBE are single points on those structures. optB88-vdW is close kin to rev-vdW-DF2, so their agreement shows little, and RPBE has no dispersion, so it binds large fragments too weakly. A star marks what is adsorbed. Each fragment is alone in its cell on a clean face, where a film that grows is crowded and rough. Energies are electronic, with no zero-point energy unless they say so. The slab is Mo30Si24, with its lowest 21 atoms held, in a cell of 1.01 nm² by 25 Å, with a dipole correction. Its k-mesh is 2×2 shifted for structures and 3×3 for energies, which are extrapolated from a Gaussian smearing of 0.2 eV. Each energy had a search for lower electronic states. rev-vdW-DF2's also tested for a magnet, and the other methods have spin only where it found one. Wavenumbers are with the slab held still, so by the reduced mass the stretch of a bond to one of its atoms is too low, by up to about half where that atom is much the lighter. Reactants and products are each at their lowest found, and apart, from runs that aren't among those timed here. For a metal complex that any cycle doses, a whole silane, H2, O2, O3 and N2O, that is only among the forms in which it lands from the gas. Free molecules and solids were relaxed in rev-vdW-DF2 too, in cells and meshes of their own, and each method has one cutoff for them and the slab. Atoms count as bonded within 1.22 times the sum of their covalent radii plus 0.1 Å, and hollows of different stacking aren't told apart.", "search": "The learned potential PET-MAD began 18 scans and 40 guesses with the bonds half made, and refined the lowest, which it also tried at 24 other places. Another learned potential climbed from 32 copies of the lowest tops. DFT tried 3 of the lowest paths, and a lower one may exist. Moves between sites and conformers are taken to be faster than the step. One calculator jumped between all these structures, which is the likely cause of any warning on its trajectory's energy.", "known_errors": ["Against 15 barriers of small molecules on Ru, Rh, Ir and NiAl, derived from measurements (three are those of functionals that match molecular beams, one of them RPBE), the mean absolute error was 0.41 eV (46% of the mean size) in rev-vdW-DF2, 0.50 (55%) in r²SCAN+rVV10, 0.35 (39%) in optB88-vdW and 0.16 (18%) in RPBE. On average rev-vdW-DF2 put the 7 from the gas 0.56 eV (77%) too low, the 5 splittings on the surface 0.29 eV (31%) too low and the 3 recombinations 0.28 eV (22%) too high. In rev-vdW-DF2, 29 differences between them of over 0.2 eV (0.87 on average) were 58% off, and 86% had the right sign. So rev-vdW-DF2 missed our pass mark (0.2 eV and 25%, with differences under 50% off and 85% right in sign). RPBE met it. Trends between faces are barely tested. No measured case had a halogen, a precursor or a large ligand, or was on Mo or a silicide.", "A random 162 steps were searched again on PET-MAD alone, about three times as hard and from another seed. In rev-vdW-DF2 its top was over 0.1 eV lower (about 14% of a typical barrier) in 24, and that much higher in 11. Only 10 of the lower ones were converged saddles that lead to the products, and those were at most 0.5 eV lower.", "As a test of the program alone, VASP made r²SCAN+rVV10 single points on the same structures for 1099 steps of smaller fragments without spin. Its barriers differed from our DFT code's by a mean 0.004 eV (0.6% of their mean size), and by at most 0.03."], "outcome": "The top is a saddle that was converged on DFT's forces, with a negative curvature along its mode. DFT relaxations from its two sides gave the structures before and after it. Those could stop at 0.05 eV/Å, so either may be a shelf and no true minimum.", "top_above_the_reactants_eV": {"rev-vdW-DF2": 0.14, "r²SCAN+rVV10": 0.22, "optB88-vdW": 0.15, "RPBE": 0.26, "range": "0.12 eV, 62% of their mean size (0.08 eV without RPBE)"}, "top_above_the_free_molecule_eV": {"rev-vdW-DF2": -0.24, "r²SCAN+rVV10": -0.2, "optB88-vdW": -0.26, "RPBE": 0.75, "range": "1.01 eV, 279% of their mean size (0.06 eV without RPBE)", "signs": "differ, but only by RPBE's"}, "reaction_energy_eV": {"rev-vdW-DF2": -1.86, "r²SCAN+rVV10": -1.91, "optB88-vdW": -1.87, "RPBE": -1.64, "range": "0.27 eV, 15% of their mean size (0.05 eV without RPBE)", "signs": "agree"}, "rates": {"about": "By transition-state theory, at kT/h over the highest in free energy of the top and the two sides, with no tunnelling, diffusion or count of equivalent paths. Where two fragments meet, a constant is per site, and is to be multiplied by both coverages. The adsorbate's atoms vibrate harmonically on a rigid slab, with imaginary modes and those under 50 cm⁻¹ raised to that, which understates the entropy of what is loosely bound.", "°C": [200, 300, 400], "forward": {"rev-vdW-DF2_zero_point_change_to_the_top_eV": -0.02, "rev-vdW-DF2_prefactor_over_the_top_at_300_°C_per_s": "2.1e+12", "log10_rate_constant_per_s": {"rev-vdW-DF2": [11.0, 11.3, 11.4], "r²SCAN+rVV10": [10.1, 10.5, 10.8], "optB88-vdW": [10.9, 11.2, 11.4], "RPBE": [9.7, 10.2, 10.5], "range": [1.3, 1.1, 0.9], "range_without_RPBE": [0.9, 0.8, 0.6]}}, "backward": {"rev-vdW-DF2_zero_point_change_to_the_top_eV": -0.01, "rev-vdW-DF2_prefactor_over_the_top_at_300_°C_per_s": "1.0e+13", "log10_rate_constant_per_s": {"rev-vdW-DF2": [-8.1, -4.4, -1.8], "r²SCAN+rVV10": [-9.6, -5.6, -2.8], "optB88-vdW": [-8.4, -4.7, -2.0], "RPBE": [-7.2, -3.6, -1.1], "range": [2.4, 2.0, 1.7], "range_without_RPBE": [1.5, 1.2, 1.0]}}, "from_the_gas": {"about": "Of an ideal gas that is trapped at every collision, and then either leaves or takes this step, on 15 sites a nm².", "collisions_per_site_and_s_at_10_Pa": [5500.0, 5000.0, 4600.0], "log10_chance_per_collision": {"rev-vdW-DF2": [-1.7, -1.9, -2.1], "r²SCAN+rVV10": [-2.1, -2.3, -2.4], "optB88-vdW": [-1.5, -1.8, -1.9], "RPBE": [-12.2, -10.7, -9.5], "range": [10.7, 8.9, 7.6], "range_without_RPBE": [0.6, 0.5, 0.5]}}}, "in_rev-vdW-DF2": {"apart": {"SiF3I*": "I to 2 Mo", "SiF3*": "Si to 2 Mo; F to 1 Mo", "I*": "I to 2 Mo"}, "along_the_path": {"before": {"eV_against_the_top_on_the_structures_mesh": -0.11, "parting_Si2–I5_Å": 2.55, "bonded": "I to 2 Mo"}, "top": {"eV_against_the_top_on_the_structures_mesh": 0.0, "parting_Si2–I5_Å": 2.7, "bonded": "I to 2 Mo"}, "after": {"eV_against_the_top_on_the_structures_mesh": -1.01, "parting_Si2–I5_Å": 3.59, "bonded": "Si to 1 Si; I to 2 Mo"}}, "at_the_top": {"bonds_to_the_slab_Å": {"I5–Mo(s)": [2.79, 2.79]}, "own_bonds_Å": {"F1–Si2": 1.6, "Si2–F3": 1.59, "Si2–F4": 1.6, "Si2–I5": 2.7}, "bader_charge_e": -0.19, "bader_charges_e": {"F1": -0.84, "Si2": 2.59, "F3": -0.86, "F4": -0.87, "I5": -0.2}, "work_function_eV": {"clean": 4.92, "with_it": 4.85}, "d_band_centre_of_the_bonded_atoms_when_clean_eV": -0.32, "largest_move_of_a_slab_atom_Å": 0.11, "wavenumbers_cm-1": "71i 32 45 49 77 85 112 117 140 251 306 390 753 872 904", "structure_Å": "F1 0.00 0.00 3.93; Si2 0.54 -0.11 2.43; F3 1.99 0.55 2.46; F4 0.67 -1.69 2.21; I5 -1.33 1.61 1.52; Mo(s) -0.35 2.57 -0.90; Mo(s) -2.21 0.56 -0.91"}}, "notes": ["SiF3I* is taken as it lands from the gas, with no full bond from its Si to the slab. A form with one may be much lower, and may be the one in which it lands on another face.", "In RPBE the reactant lies above the free molecule at this structure, so that method's rates here mean little."], "run_times": ["a search for a fragment's poses with the learned potential PET-MAD (59 atoms): 681 s on 16 vCPUs (Intel Xeon).", "a search for a step's saddles with the learned potential PET-MAD (59 atoms): 1,098 s on 16 vCPUs (Intel Xeon).", "rev-vdW-DF2 search for a saddle and its ends in our DFT code, with the learned potential PET-MAD choosing the steps, 2 runs (59 atoms): 196 to 354 s each on 16 vCPUs (AMD EPYC).", "rev-vdW-DF2 relaxation of a slab in our DFT code (54 atoms): 20 s on 16 vCPUs (AMD EPYC).", "rev-vdW-DF2 single point on a slab in our DFT code, with a search for lower electronic states, 3 runs (54 to 59 atoms): 17 to 173 s each on 16 vCPUs (AMD EPYC, Intel Xeon).", "r²SCAN+rVV10 single point on a slab in our DFT code, with a search for lower electronic states, 2 runs (54 to 59 atoms): 51 to 88 s each on 16 vCPUs (AMD EPYC).", "optB88-vdW single point on a slab in our DFT code, with a search for lower electronic states, 2 runs (54 to 59 atoms): 41 to 129 s each on 16 vCPUs (Intel Xeon).", "RPBE single point on a slab in our DFT code, with a search for lower electronic states, 2 runs (54 to 59 atoms): 30 to 41 s each on 16 vCPUs (AMD EPYC, Intel Xeon).", "searches for saddles and their ends with a learned potential, and not DFT (59 atoms): 22 s on one shared H100.", "rev-vdW-DF2 force constants of an adsorbate by finite differences in our DFT code (59 atoms): 281 s on 16 vCPUs (AMD EPYC)."]}